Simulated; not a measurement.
{"title": "On amorphous SiO₂ with 1.4 free OH per nm², one Si atom takes 1 Me₂amd", "sort": "removal by an acid", "process": "A model of a step in thermal atomic layer etching. Materials and reagents are varied systematically, so this pair needn't be a known or workable etch.", "surface": "amorphous SiO₂ with 1.4 free OH per nm². The reacting atom is one of the top Si atoms, chosen for its low coordination. It starts with 4 O as neighbours.", "notation": "Each energy is that of its equation's right side less the left, so it's negative where energy is released. What isn't in square brackets is a gas. Me₂amd is N,N'-dimethylacetamidinate.", "series": [{"series": "On oxides, a metal atom takes 1 Me₂amd", "what_changes": "the surface", "here": "amorphous SiO₂ with 1.4 free OH per nm²"}, {"series": "On amorphous SiO₂ with 1.4 free OH per nm², one Si atom takes 1 of an anionic ligand", "what_changes": "the ligand", "here": "Me₂amd"}, {"series": "On amorphous SiO₂ with 1.4 free OH per nm², one Si atom takes one Me₂amd after another", "what_changes": "their number", "here": 1}], "method": {"slab": "The slab was cut from a glass that the learned potential PET-MAD-S 1.6 quenched from the melt, and that r²SCAN+rVV10 relaxed to zero stress. Its lower part is held, and the cut bonds there are capped with H or OH. That potential chose which silanols to condense, and annealed the top, and r²SCAN+rVV10 then chose among several forms. For this record DFT relaxed all but the 34 held atoms of the slab's 95 (Si₂₉H₈O₅₈), in a periodic cell of 12.05 by 12.04 Å at 91° (1.45 nm²) that is 30 Å high.", "dft": "Plane-wave PAW DFT in our DFT code, with a cutoff of 570 eV (around which the plane waves fade out), the Γ point alone, Gaussian smearing of 0.02 eV and a dipole correction. Each gas is one molecule in a box, at the same cutoff. Structures were converged on r²SCAN+rVV10's own forces, to 0.03 eV/Å unless a doubt says otherwise, by our optimiser, in which a learned potential only chooses the next point. Each energy is then a single point with a search for lower electronic states, magnetic ones included. The values in HSE06-D3(BJ), rev-vdW-DF2, RPBE and ωB97M-V are such single points on r²SCAN+rVV10's structures, and not those methods' own minima or saddles. RPBE has no dispersion term, so can put a state that dispersion binds, as it does a large adsorbed molecule, far too high.", "search": "Each changed surface was searched with the potential PET-MAD-S 1.6, learned from r²SCAN without spin, with D3(BJ) added, in 480 relaxations from random starts, short hot dynamics, ligands placed anew, hops of anions and hops of protons. Only forms in which every ligand is whole and bonded to the reacting atom, and no other metal atom has moved by over 1.6 Å, were counted. None was counted in which a bridge between two other Si has opened. Those counts include a deeper search, from new starts and with more moves of anions, for the surface with 1 Me₂amd on its Si atom and 1 H on its O atoms. Molecules' shapes and spins were searched with the learned potential OrbMol-v2. DFT relaxed the lowest one or few of each, and its own lowest is given. A lower form may exist."}, "known_errors": ["This sort missed our check against whether acetylacetone etches oxide powders continuously, a little or not at all, which tests only an order. Over 9 cases, the energy of an atom's whole removal from one flat face in r²SCAN+rVV10 put 7 of 20 like pairs (35%) in the measured order, where the mark was 75% and chance gives 50%. So these energies alone don't tell which oxides an acid etches. No other acid was tested. Split afterwards, 4 of 6 pairs of one valence were right, but only 3 of the other 14. The likely reason is that these energies lack the entropy of the gas that is used up, and so favour a metal that takes more ligands.", "A search with twice the effort and another seed led DFT to a form of one of the changed surfaces over 0.1 eV lower in 11 of 46 repeated cases (by up to 1.33 eV). Those repeats were made without any deeper search. On halides, slabs with 1.5 to 2.1 times the atoms changed 12 cases' energies by 0.076 eV on average (2.1% of their mean size), and by at most 0.22. VASP, on the same structures and where it found the same total moments, changed 26 cases' energies by 0.035 eV on average (1.3% of their mean size), and by at most 0.18. A finer k-mesh changed 24 cases' energies by 0.007 eV on average (0.2% of their mean size), and by at most 0.08.", "With two or more ligands on the atom, one search alone can miss a far lower form. ", "Molecules and crystals passed our check of the changes between like cases, against measured or tabulated enthalpies, which include the vibrations that these energies lack. r²SCAN+rVV10's mean errors, with their shares of the enthalpies' mean size, were 0.17 eV (5%) for 19 sublimations of halides, 0.10 eV (9%) for 13 gaseous dimers and adducts, 0.31 eV (33%) for 9 gas reactions that each exchange two to four F for Cl (half of it from InF₃ alone) and 0.33 eV (35%) for 4 reactions that form gaseous acetylacetonates. In the first two groups its values mostly lie above the enthalpies. On r²SCAN+rVV10's structures the four shares were 4, 8, 50 and 52% in HSE06-D3(BJ); 11, 10, 39 and 46% in rev-vdW-DF2; 43, 42, 41 and 53% in RPBE; 4, 5, 35 and 24% in ωB97M-V.", "Energies are electronic ones, extrapolated to no smearing, with no zero-point, thermal or entropy terms and no spin–orbit coupling. They hold for this slab and coverage, and the slab's size wasn't varied for this case.", "These are differences between minima. No barrier was calculated, nor any decomposition of the ligands, and each gas is the one written molecule, though some would condense or form larger ones."], "doubts": ["This is one patch of 1.5 nm² of one glass, whose sites differ from each other and from other patches'. It has strained small rings, and hollows about 5 Å deep. Its two silanols are a vicinal pair, with no hydrogen bond. One top Si is strongly flattened, and may be unusually reactive.", "The reacting Si is in a strained three-membered ring, so it's probably more reactive than most of a silica surface."], "values": [{"quantity": "energy to take up the last ligand from its acid", "definition": "[the starting surface] + H(Me₂amd) → [the surface with 1 Me₂amd on its Si atom and 1 H on its O atoms]", "eV": {"r²SCAN+rVV10": -1.87, "HSE06-D3(BJ)": -1.97, "rev-vdW-DF2": -1.6, "RPBE": 0.01, "ωB97M-V": -1.84}, "agreement": "The 4 methods with dispersion agree on the sign, and span 0.37 eV, or 20% of r²SCAN+rVV10's value."}], "states": {"about": "All of these are r²SCAN+rVV10's, unless a key names another method. An atom's number is its place in the cell, and a bonded neighbour is any atom within about 1.3 times the sum of the covalent radii. A slab's gap and edges are those of the whole thin slab at its k-points, surface states and underside included, so they aren't the material's own. The dipole is the whole cell's, and is positive where its positive end is on top. Numbers differ from state to state. Positions are those of the reacting atom, its ligands and their bonded neighbours, or of the atoms around a vacancy, with the vacuum along +z.", "each": [{"state": "the starting surface", "formula": "Si₂₉H₈O₅₈", "bonded_neighbours_Å": {"Si79": "O94 1.62, O70 1.62, O68 1.65, O80 1.67"}, "bonds_that_tie_it_to_the_surface_Å": {"Si79": [1.62, 1.65, 1.67]}, "bader_charges_e": {"Si79": 3.34}, "gap_eV": {"r²SCAN+rVV10": 5.78, "HSE06-D3(BJ)": 6.88}, "band_edges_from_the_vacuum_eV": {"r²SCAN+rVV10": {"highest_filled": -7.85, "lowest_empty": -2.07}, "HSE06-D3(BJ)": {"highest_filled": -8.77, "lowest_empty": -1.89}}, "dipole_e_Å": -0.31, "positions_Å": "O68 11.74 6.12 13.35; O70 9.80 6.16 15.10; Si79 11.40 6.35 14.95; O80 12.15 7.78 15.38; O94 12.05 5.18 15.87"}, {"state": "the surface with 1 Me₂amd on its Si atom and 1 H on its O atoms", "formula": "Si₂₉C₄H₁₈N₂O₅₈", "other_starts_relaxed_by_dft_lie_higher_by_eV": [0.08, 0.12, 0.24, 0.24, 0.65, 0.78], "bonded_neighbours_Å": {"Si79": "O68 1.61, O70 1.61, O94 1.62, N100 1.76", "H111": "O80 0.96"}, "bonds_that_tie_it_to_the_surface_Å": {"Si79": [1.61, 1.61]}, "ligands'_bonds_to_metal_atoms_Å": ["Me₂amd: N96–Si62 1.95, N100–Si79 1.76"], "rise_from_its_starting_place_Å": -0.21, "bader_charges_e": {"Si79": 3.31, "N96": -1.43, "N100": -1.55, "sum over the ligands": -0.76}, "gap_eV": {"r²SCAN+rVV10": 4.69, "HSE06-D3(BJ)": 5.61}, "band_edges_from_the_vacuum_eV": {"r²SCAN+rVV10": {"highest_filled": -5.99, "lowest_empty": -1.3}, "HSE06-D3(BJ)": {"highest_filled": -6.63, "lowest_empty": -1.02}}, "dipole_e_Å": 0.24, "positions_Å": "Si62 13.35 6.13 13.08; O68 11.74 5.92 13.36; O70 9.64 4.76 14.56; Si79 11.11 5.40 14.74; O80 12.71 8.49 16.16; O94 10.90 6.56 15.85; N96 14.08 5.28 14.68; C97 15.54 5.44 14.74; C98 13.52 4.32 15.37; C99 14.37 3.39 16.19; N100 12.18 4.13 15.34; C101 11.58 2.99 16.04; H102 15.82 6.26 14.08; H103 15.88 5.68 15.74; H104 16.05 4.54 14.39; H105 15.17 3.94 16.69; H106 14.86 2.67 15.52; H107 13.81 2.84 16.93; H108 11.66 3.09 17.12; H109 10.53 2.93 15.77; H110 12.05 2.05 15.72; H111 12.39 9.21 16.72"}, {"state": "H(Me₂amd)", "formula": "C₄H₁₀N₂", "other_starts_relaxed_by_dft_lie_higher_by_eV": [0.05], "bonded_neighbours_Å": {"H1": "N2 1.00"}, "bader_charges_e": {"H1": 0.39, "N6": -1.24}}]}, "run_times": ["r²SCAN+rVV10 relaxation in our DFT code, with the learned potential PET-MAD choosing the steps, 8 runs (95 to 111 atoms): 50 to 357 s each on 16 vCPUs (AMD EPYC, Intel Xeon, Intel Xeon Platinum 8488C).", "r²SCAN+rVV10 single point in our DFT code, with a search for lower electronic states, 8 runs (95 to 111 atoms): 54 to 189 s each on 16 vCPUs (AMD EPYC, AMD EPYC 9755, Intel Xeon).", "search for low forms with the learned potential PET-MAD and D3(BJ), 5 runs (95 to 111 atoms): 2,507 to 6,068 s each on 16 vCPUs (AMD EPYC).", "rev-vdW-DF2 single point in our DFT code, with a search for lower electronic states, 2 runs (95 to 111 atoms): 46 to 82 s each on 16 vCPUs (AMD EPYC).", "RPBE single point in our DFT code, with a search for lower electronic states, 2 runs (95 to 111 atoms): 34 to 79 s each on 16 vCPUs (AMD EPYC, Intel Xeon).", "HSE06-D3(BJ) single point in our DFT code, with a search for lower electronic states (95 atoms): 17 s on one H200.", "ωB97M-V single point in our DFT code, with a search for lower electronic states (95 atoms): 24 s on one H200.", "HSE06-D3(BJ) single point in our DFT code, with a search for lower electronic states (111 atoms): 15 s on one H100.", "ωB97M-V single point in our DFT code, with a search for lower electronic states (111 atoms): 34 s on one H100.", "search for a molecule's low forms with the learned potential OrbMol-v2 (16 atoms): 80 s on 8 vCPUs (AMD EPYC).", "r²SCAN+rVV10 relaxation of a molecule in our DFT code, with the learned potential OrbMol-v2 choosing the steps, 2 runs (16 atoms): 28 to 30 s each on 16 vCPUs (AMD EPYC).", "r²SCAN+rVV10 single point of a molecule in our DFT code, with a search for lower electronic states, 2 runs (16 atoms): 45 to 47 s each on 8 vCPUs (AMD EPYC).", "rev-vdW-DF2 single point of a molecule in our DFT code, with a search for lower electronic states (16 atoms): 47 s on 8 vCPUs (AMD EPYC).", "RPBE single point of a molecule in our DFT code, with a search for lower electronic states (16 atoms): 29 s on 8 vCPUs (AMD EPYC).", "HSE06-D3(BJ) single point of a molecule in our DFT code, with a search for lower electronic states (16 atoms): 27 s on 16 vCPUs (AMD EPYC).", "ωB97M-V single point of a molecule in our DFT code, with a search for lower electronic states (16 atoms): 129 s on 16 vCPUs (AMD EPYC)."]}